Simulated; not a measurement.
{"formula": "NbBO4", "space_group": "I4_1/amd", "property": "relaxed structure and formation energy", "method": {"name": "r²SCAN", "program": "dft", "known_error": "On oxides and halides in our tests, it missed measured formation enthalpies by 0.07 eV per atom and volumes by 1% on average. Its competing phases and elements may have used any of our builds. Put on one zero, their energies agreed within 0.13 meV per atom in nine of ten, but about one magnetic run in fifty ended in another state."}, "notes": ["A learned potential took the relaxation's first steps, and DFT finished it. No distortion of lower symmetry was looked for, except any that an order of spins or orbitals brings, so the crystal may be unstable against one.", "The hull is built from a list of measured and predicted phases of these elements, in the same method. Most of those were relaxed by a learned potential and then loosely by DFT, which in a few left the potential's cell as it was.", "In our tests the cohesive energies of 22 transition metals missed by 0.4 eV per atom on average, and a compound carries its elements' errors in proportion.", "The formation energy is relative to bcc Nb, α-rhombohedral B and O₂ molecules.", "In a wide-gap oxide of Ti, V, Nb, Ta, Mo or W, the gap in r²SCAN is typically 0 to 15% below the measured edge of absorption, by our tests."], "values": {"formation_energy_eV_per_atom": -2.798, "energy_above_hull_meV_per_atom": 0, "cohesive_energy_eV_per_atom": 6.8, "band_gap_eV": 3.11, "gap_is_direct": false, "least_direct_gap_eV": 3.13, "density_g_per_cm3": 5.23, "volume_Å3_per_atom": 8.88, "magnetic_order": "none", "dimensions_of_bonding": 3, "is_polar": false, "nearest_neighbours_Å": {"B–O": 1.47, "Nb–O": 2.05}, "neighbours": {"Nb": "8 O (4 at 2.05 and 4 at 2.10 Å)", "B": "4 O at 1.47 Å", "O": "1 B at 1.47 Å and 2 Nb at 2.05 and 2.10 Å"}, "shortest_distances_of_other_pairs_Å": {"Nb–Nb": 3.41}, "lowest_mixture_of_other_formulas": [{"formula": "Nb2O5", "space_group": "C2/c", "share_of_atoms": 0.583, "formation_energy_eV_per_atom": -2.889, "structure_is_from": "the Materials Project"}, {"formula": "B2O3", "space_group": "P3_121", "share_of_atoms": 0.417, "formation_energy_eV_per_atom": -2.544, "structure_is_from": "the Materials Project"}], "energy_above_that_mixture_meV_per_atom": -53}, "measured": ["Measured at an unlisted temperature: a = 6.214 Å and c = 5.476 Å (Range et al., Angewandte Chemie, 1988; COD 9012847). The relaxed volume is 0.7% larger. In the measured cell, the relaxed fractional coordinates put every atom within 0.01 Å of its measured place.", "Measured: density 5.27 g/cm³ (zircon type, X-ray density).", "Measured: volume 8.81 Å³/atom (diffraction)."], "structure": {"origin_choice": 2, "cell": {"a": 6.238, "c": 5.474}, "sites": [["Nb", "4a", 0, 0.75, 0.125], ["B", "4b", 0, 0.25, 0.375], ["O", "16h", 0, 0.0719, 0.2]], "relaxed_in": "r²SCAN", "before_relaxation": {"source": "a measured one from the Crystallography Open Database", "space_group": "I4_1/amd", "origin_choice": 2, "cell": {"a": 6.214, "c": 5.476}, "sites": [["Nb", "4a", 0, 0.75, 0.125], ["B", "4b", 0, 0.25, 0.375], ["O", "16h", 0, 0.0712, 0.1994]]}}, "notes_on_the_results": {"notes": ["Through its 8 O, Nb shares edges with 4 Nb and 2 B, and corners with 4 B. Through its 4 O, B shares edges with 2 Nb, and corners with 4 Nb.", "Learned potentials relaxed some other structures of this formula and put them higher, and DFT didn't calculate them. The nearest is in space group I-4, and is estimated to lie about 165 meV per atom higher.", "The relaxed crystal is itself among the listed phases, one from the Materials Project, and the Materials Project or the COD lists a sample in its space group.", "No moments survive from a start with parallel spins.", "The band gap is indirect, from a point near k = (0, 0, 0.21) to a point near k = (0.08, 0.08, 0). At their nearest, the two edges' k-points lie 0.26 Å⁻¹ apart. The least direct gap lies at Γ. Here k is in the reciprocal axes of the conventional cell."]}, "run_times": {"relaxation_and_ground_state": ["r²SCAN single point, 2 runs (12 atoms): 5 s (7×7×7 k-mesh) and 8 s (5×5×5 k-mesh, spin-polarised) on 4 vCPUs (Intel Xeon Platinum 8488C).", "r²SCAN relaxation (12 atoms, 5×5×5 k-mesh, 6 steps): 6 s on 4 vCPUs (AMD EPYC 9R45).", "r²SCAN single point with band energies, 2 runs (12 atoms, 5×5×5 k-mesh): 5 s (bands at 17 k-points) and 6 s (bands at 61 k-points) on 4 vCPUs (Intel Xeon 6975P-C).", "Together these used 2.0 vCPU-minutes."]}}